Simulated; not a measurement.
{"formula": "MgIn2S4", "space_group": "Imma", "property": "the elastic constants, and the bulk, shear and Young's moduli", "method": {"name": "small strains, starting from the crystal as relaxed in r²SCAN+rVV10", "program": "our DFT code", "run_in": "r²SCAN+rVV10", "as_run": ["Our DFT code strained the relaxed crystal, in r²SCAN+rVV10."], "by_quantity": ["elastic constant C₁₁, elastic constant C₁₂, elastic constant C₁₃, elastic constant C₃₃, elastic constant C₄₄, elastic constant C₆₆: r²SCAN+rVV10; in the model cell's axes, which needn't be the real crystal's"], "in_general": "The cell is strained slightly along each independent direction, its atoms are relaxed, and the elastic constants are read from the stresses, in the ground state's own method and magnetic order. The moduli are Hill's means for a dense polycrystal at 0 K. They say how a perfect crystal gives at first, and nothing of when it yields or breaks. Our DFT code, VASP or ABINIT gives the forces and stresses, and our own scripts fit the constants to them. Outside our DFT code they also relax the atoms, and they correct VASP's stress for its cutoff.", "caveats": ["The real crystal is a cubic spinel that is mostly inverse, with Mg and In mixed on the octahedral sites. This is an ordered model of the wholly inverse one, in Imma, whose a and b axes lie at 45° to the cube's."]}, "notes": ["Our DFT code strained the relaxed crystal, in r²SCAN+rVV10."], "structure": {"cell": {"a": 7.637, "b": 7.549, "c": 10.694}, "sites": [["Mg", "4a", 0, 0, 0], ["In", "4c", 0.25, 0.25, 0.25], ["In", "4e", 0, 0.25, 0.6151], ["S", "8h", 0, 0.0118, 0.2417], ["S", "8i", 0.2281, 0.25, 0.0082]], "relaxed_in": "r²SCAN+rVV10", "starting_structure": "a guess, made by putting its elements into the structure of NiFe2O4 from the Materials Project"}, "values": {"bulk_modulus_in_GPa": 77, "shear_modulus_in_GPa": 29, "Young's_modulus_in_GPa": 77}, "notes_on_the_results": {"notes": ["Elastic constants in GPa (atoms relaxed under strains of about 1%, x along a and y in the plane of a and b): C₁₁ = 132, C₁₂ = 39.1, C₁₃ = 67.1, C₂₂ = 120, C₂₃ = 65.6, C₃₃ = 97.9, C₄₄ = 42.2, C₅₅ = 44.3, C₆₆ = 15.5.", "A polycrystal, by Hill's mean: bulk modulus 76.9 GPa, shear modulus 28.8 GPa, Young's modulus 76.8 GPa, Poisson's ratio 0.33."]}, "run_times": {"this_calculation": ["Our DFT code, r²SCAN+rVV10 relaxation in a fixed cell for the elastic constants, 7 runs (14 atoms, 72 k-points): from 8 s (3 steps) to 12 s (4 steps) on 16 vCPUs, summing to 72 s."]}}